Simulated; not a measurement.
{"formula": "Fe5RhAl6", "space_group": "Cmmm", "property": "relaxed structure and formation energy", "method": {"name": "r²SCAN", "program": "dft", "known_error": "On magnetic metals in our tests, it missed measured formation enthalpies by 0.08 eV per atom and volumes by 2% on average. Its competing phases and elements may have used any of our builds. Put on one zero, their energies agreed within 0.13 meV per atom in nine of ten, but about one magnetic run in fifty ended in another state."}, "notes": ["A learned potential took the relaxation's first steps, and DFT finished it. No distortion of lower symmetry was looked for, except any that an order of spins or orbitals brings, so the crystal may be unstable against one.", "The hull is built from a list of measured and predicted phases of these elements, in the same method. Most of those were relaxed by a learned potential and then loosely by DFT, which in a few left the potential's cell as it was.", "In our tests the cohesive energies of 22 transition metals missed by 0.4 eV per atom on average, and a compound carries its elements' errors in proportion.", "The states at the Fermi level are averaged over about 0.1 eV.", "A label such as Fe1 counts that element's sites, in the structure's order.", "The formation energy is relative to ferromagnetic bcc Fe, fcc Rh and fcc Al.", "Our list of phases has no other structure of this formula, so none was compared.", "r²SCAN puts the magnetic metals Cr, Fe and Co too low in energy beside many of their compounds, so one that has been made can seem unstable, most of all where that element is among its competing phases. In our tests, the formation energies of CoSb, Co₂P, Zr₂Co, HfCo₂, FeGe, FeSi and Cr₃Si lay about 0.1 to 0.2 eV per atom above measured ones, but those of Pt's alloys with Cr or Fe (CrPt₃, FePt, FePt₃ and Fe₃Pt) lay about as far below.", "r²SCAN can give a metal moments that are too large, or that the real one lacks, and can choose the wrong order."], "values": {"formation_energy_eV_per_atom": -0.363, "energy_above_hull_meV_per_atom": 35, "cohesive_energy_eV_per_atom": 4.56, "band_gap_eV": 0.0, "states_at_fermi_level_per_eV_per_atom": 0.28, "unenhanced_sommerfeld_coefficient_mJ_per_K2_per_mol_of_atoms": 0.65, "density_g_per_cm3": 5.94, "volume_Å3_per_atom": 12.68, "magnetic_order": "antiferromagnetic", "kind_of_order_is_decided_in_this_method": true, "net_moment_μB_per_formula_unit": 0.0, "dimensions_of_bonding": 3, "is_polar": false, "nearest_neighbours_Å": {"Fe–Al": 2.53, "Rh–Al": 2.55}, "neighbours": {"Fe1": "8 Al at 2.57 Å and 4 Fe at 2.77 Å [cuboctahedron]", "Fe2": "8 Al (2 at 2.55 and 6 at 2.56 Å) and 4 Fe (2 at 2.77 and 2 at 2.81 Å) [cuboctahedron]", "Fe3": "8 Al (2 at 2.53, 4 at 2.56 and 2 at 2.57 Å), 2 Fe at 2.75 Å and 2 Rh at 2.79 Å [cuboctahedron]", "Rh": "8 Al (4 at 2.55 and 4 at 2.58 Å) and 4 Fe at 2.79 Å [cuboctahedron]", "Al1": "2 Rh at 2.55 Å, 6 Fe (2 at 2.55 and 4 at 2.57 Å) and 4 Al at 2.79 Å [cuboctahedron]", "Al2": "7 Fe (1 at 2.53, 5 at 2.56 and 1 at 2.57 Å), 1 Rh at 2.58 Å and 4 Al (2 at 2.75 and 2 at 2.79 Å) [cuboctahedron]"}, "shortest_distances_of_other_pairs_Å": {"Rh–Rh": 3.93}, "lowest_mixture_of_other_formulas": [{"formula": "Fe2Al", "space_group": "P-3m1", "share_of_atoms": 0.475, "formation_energy_eV_per_atom": -0.227, "structure_is_from": "Alexandria"}, {"formula": "Rh2Al5", "space_group": "P6_3/mmc", "share_of_atoms": 0.292, "formation_energy_eV_per_atom": -0.797, "structure_is_from": "the Materials Project"}, {"formula": "Fe3Al4", "space_group": "C2/m", "share_of_atoms": 0.233, "formation_energy_eV_per_atom": -0.251, "structure_is_by_analogy": true}], "energy_above_that_mixture_meV_per_atom": 35}, "structure": {"cell": {"a": 3.93, "b": 11.793, "c": 6.568}, "sites": [["Fe", "2a", 0, 0, 0], ["Fe", "4i", 0, 0.3349, 0], ["Fe", "4j", 0, 0.3315, 0.5], ["Rh", "2d", 0, 0, 0.5], ["Al", "4l", 0, 0.5, 0.2516], ["Al", "8n", 0, 0.1683, 0.249]], "relaxed_in": "r²SCAN", "before_relaxation": {"source": "a calculated one from the Alexandria database", "space_group": "Cmmm", "cell": {"a": 4.085, "b": 12.263, "c": 5.842}, "sites": [["Fe", "2a", 0, 0, 0], ["Fe", "4i", 0, 0.3329, 0], ["Fe", "4j", 0, 0.3259, 0.5], ["Rh", "2d", 0, 0, 0.5], ["Al", "4l", 0, 0.5, 0.2393], ["Al", "8n", 0, 0.1667, 0.2385]]}}, "run_times": {"relaxation_and_ground_state": ["The learned potential PET-OMat, first guess at the structure, which DFT may not use (12 atoms): 10 s on 4 vCPUs (AMD EPYC).", "r²SCAN single point (12 atoms, 72 k-points, spin-polarised): 3.2 min on 4 vCPUs (AMD EPYC).", "r²SCAN single point, 3 runs (12 atoms, spin-polarised, light settings): from 18 s (300 k-points) to 1.9 min (320 k-points) on 16 vCPUs (AMD EPYC), summing to 2.8 min.", "r²SCAN relaxation, 8 runs (spin-polarised): from 14 s (12 atoms, 240 k-points, 5 steps) to 83 s (24 atoms, 150 k-points, 8 steps) on 16 vCPUs (AMD EPYC), summing to 4.3 min.", "r²SCAN single point, 6 runs (12 atoms, light settings): from 10 s (288 k-points) to 48 s (240 k-points, spin-polarised) on 4 vCPUs (AMD EPYC), summing to 2.4 min.", "r²SCAN single point, 44 runs (spin-polarised): from 7 s (12 atoms, 288 k-points, light settings) to 33 s (24 atoms, 162 k-points, light settings) on 16 vCPUs (AMD EPYC), summing to 11 min.", "r²SCAN single point with band energies (24 atoms, 270 k-points, bands at 150 k-points, spin-polarised): 50 s on 16 vCPUs (AMD EPYC).", "Together these used 5.5 vCPU-hours."]}}